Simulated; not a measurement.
{"property": "adsorption energy", "adsorbate": "S", "adsorbate_name": "sulfur atom", "adsorbate_formula": "S", "surface": "bare Rh(111)", "series": ["Adsorption of single atoms on bare Rh(111), changing the element", "Adsorption of S on the close-packed faces of bare metals, changing the metal"], "definition": "The energy of the slab with one adsorbate, less those of the relaxed clean slab and the free adsorbate, so that a negative one means binding. It has no zero-point, thermal or spin–orbit term.", "method": "Plane-wave PAW DFT, with a dipole correction and Gaussian smearing of 0.2 eV, extrapolated to none. r²SCAN+rVV10 relaxed the slabs at a cutoff of 570 eV with a shifted 2×2 mesh, and their energies are single points with a Γ-centred 3×3 mesh. rev-vdW-DF2, vdW-DF2 and RPBE each relaxed the lowest structure and its references again, with no search of its own (so a looser form may be lower in it) and with the slab scaled to its own lattice, at 510 eV (570 for vdW-DF2). The free adsorbate is in a box, at Γ with 0.01 eV of smearing. The DFT code's cutoffs are the middle of a smooth edge, and its single points have its search for lower electronic states. The slab's runs have no spin, though r²SCAN+rVV10 would lower the clean one's free energy at this smearing by 0.10 eV by making it magnetic, which is probably an artefact.", "slab": "The slab was cut from the bulk crystal, with 4 atomic layers. The lowest 2 are held at the bulk's places. Its cell has 64 Rh, and one adsorbate on one side, which is 1.01 per nm².", "search": "The learned potential PET-MAD with D3 and another learned potential proposed poses from 128 starts and 8 further moves. DFT took a few steps in 2 trials, and went on to relax 2. The search didn't look for reactions with the surface or for sites beneath it, which may lie lower. Starts were put in contact, so a barrier may lie between the gas and a structure here.", "known_errors": "Against 21 measured energies of atoms, CH₃, CO and NO on late transition metals, most at a higher coverage than ours, r²SCAN+rVV10 failed our check. It missed them by 0.55 eV on average (23% of their mean), always binding too strongly, and changes between like cases by 0.14 eV (38%). The other methods' errors in the energies were 20% in rev-vdW-DF2, 8% in vdW-DF2 and 8% in RPBE. For CO and NO alone r²SCAN+rVV10's error was 51%, and it put CO on another site on 4 of 5 metals where it is measured on top. None of those adsorbates had S. Against the RPA on its own structures, on Cu, Ru, Mo and TiN, r²SCAN+rVV10 bound molecules more strongly by 0.42 eV on average (44%, in 38 cases), and atoms and radicals by 0.45 eV (12%, in 17). rev-vdW-DF2 did so by 21% and 13%. In 70 random cases, two searches that were at least as thorough as this one differed by over 0.05 eV in five (by up to 1.2 eV, or about 50%), and in a sixth only one of them found a minimum with the molecule whole. So a lower structure is missed in a few per cent or more. In 25 cases, 1.3 to 2 times the area moved the energy by 0.02 eV on average (1%), and 0.19 at most. On ten metallic faces two more held layers moved CO's and O's energies by 0.06 eV on average (2%), and by 0.13 at most.", "adsorption_energy_eV": {"r²SCAN+rVV10": -5.74, "rev-vdW-DF2": -5.61, "vdW-DF2": -4.65, "RPBE": -5.01}, "in_r²SCAN+rVV10": {"geometry": {"about": "A bond here is a distance within 0.4 Å of the sum of two covalent radii, or 0.3 Å with H.", "binding": "It is bonded to 3 Rh of the surface, in a hollow with no atom of the next layer beneath it.", "bonds_to_the_surface": {"adsorbate S to surface Rh": {"ang": [2.23, 2.25, 2.25], "bond_index_ICOBI": [0.58, 0.57, 0.57]}}, "height_of_its_lowest_S_over_the_outermost_Rh_ang": 1.66, "largest_move_in_the_slab_but_for_H_ang": {"Rh": 0.1}, "shortest_distance_to_its_periodic_images_ang": 10.71}, "parts_of_the_energy_eV": {"straining_the_slab": 0.15, "joining_the_two_in_those_shapes": -5.89}, "rVV10's_term_within_the_whole_eV": -0.21, "bader_charges_e": {"net_on_the_adsorbate's_atoms": -0.29, "at_its_closest_bonds_before_and_after": {"surface Rh": [-0.06, 0.05]}}, "work_function_clean_and_covered_eV": [5.23, 5.26], "d_band_centre_of_the_clean_site_from_the_fermi_level_eV": {"Rh": -1.91}, "moments_muB": {"free_adsorbate": 2.0, "clean_slab": 0.0, "slab_with_the_adsorbate": 0.0, "of_which_on_the_adsorbate_by_hirshfeld": 0.0}, "vibrations": {"about": "Harmonic and unscaled. The slab is fixed but for atoms bonded to the adsorbate (unless 6.5 or more times as heavy as their partner), so some modes are partly the slab's. The zero-point change is with all of it fixed. The adsorbed list has only modes with over 12% of their kinetic energy on the adsorbate. Modes against the surface are rough, and those under 100 cm⁻¹ aren't listed.", "adsorbed_per_cm": [387], "change_of_zero_point_energy_on_adsorption_eV": 0.05}, "other_relaxed_structures": [{"binding": "It is bonded to 3 Rh of the surface, in a hollow with an atom of the next layer beneath it.", "closest_bonds": ["adsorbate S to surface Rh, 2.24 Å", "adsorbate S to surface Rh, 2.24 Å"], "energy_from_the_same_zero_eV": -5.72}], "structure": {"about": "In Å, from the slab's nearest atom, with z along the outward normal.", "cell_ang": [[10.714, 0.0, 0.0], [-5.357, 9.279, 0.0], [0.0, 0.0, 23.0]], "adsorbate": ["S 1.37 -0.79 1.58"], "nearest_atoms_of_the_slab": ["Rh 0.00 0.00 0.00", "Rh 2.75 -0.01 -0.01", "Rh 1.39 -2.38 -0.01", "Rh 1.38 2.34 -0.09", "Rh -1.34 -2.36 -0.09", "Rh 4.10 -2.37 -0.09", "Rh 1.38 0.74 -2.24", "Rh 0.05 -1.57 -2.24", "Rh 2.71 -1.57 -2.24", "Rh -1.30 2.30 -0.09"]}}, "as_the_other_functionals_relaxed_it": {"rev-vdW-DF2": {"lattice_longer_by_percent": 0.6, "bond_from_its_S_to_Rh_ang": 2.25}, "vdW-DF2": {"lattice_longer_by_percent": 4.3, "bond_from_its_S_to_Rh_ang": 2.31}, "RPBE": {"lattice_longer_by_percent": 1.7, "bond_from_its_S_to_Rh_ang": 2.26}}, "orbital_levels_from_the_vacuum_eV": {"about": "An empty level within 1.2 eV of the vacuum is left out.", "r²SCAN+rVV10": {"free_adsorbate": {"highest_filled": -6.37, "lowest_empty": -5.07}}}, "runs_below": "They are those on the slab with its adsorbate, and any that ran out of memory. The references' had like inputs, and are left out with their warnings. The first steps were stopped after six on purpose, which the DFT code can call a failure.", "run_times": ["relaxations with a learned potential, and not DFT (65 atoms): 5 s on one shared H100.", "search for poses with the learned potential PET-MAD-S 1.6.0 and D3 (65 atoms): 264 s on 16 vCPUs (Intel Xeon).", "r²SCAN+rVV10 first steps from several poses in the DFT code (65 atoms): 233 s on 8 vCPUs (AMD EPYC).", "r²SCAN+rVV10 forces at displaced structures, for vibrations, in the DFT code (65 atoms): 2,355 s on 8 vCPUs (Intel Xeon).", "r²SCAN+rVV10 single point, 2 runs (65 atoms): 323 to 1,155 s each on 8 vCPUs (AMD EPYC, Intel Xeon).", "rev-vdW-DF2 relaxation (65 atoms): 115 s on 8 vCPUs (Intel Xeon).", "rev-vdW-DF2 single point (65 atoms): 80 s on 8 vCPUs (AMD EPYC).", "vdW-DF2 relaxation (65 atoms): 192 s on 8 vCPUs (Intel Xeon).", "vdW-DF2 single point (65 atoms): 136 s on 8 vCPUs (Intel Xeon).", "RPBE relaxation (65 atoms): 51 s on 8 vCPUs (AMD EPYC).", "RPBE single point (65 atoms): 74 s on 8 vCPUs (AMD EPYC)."]}